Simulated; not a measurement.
{"formula": "Cs3TeF8", "space_group": "I-42m", "property": "magnetic ground state among collinear orders", "method": {"name": "r²SCAN", "program": "dft", "known_error": "On insulators without a U in our tests, it told rightly whether a magnet has a net moment or is an antiferromagnet in 124 of 135, missed measured ordered moments by 0.4 μB on average, and gave an order to 9 of 22 that really have none. Its competing phases and elements may have used any of our builds. Put on one zero, their energies agreed within 0.13 meV per atom in nine of ten, but about one magnetic run in fifty ended in another state."}, "notes": ["The moments are spins alone, and a site's is that within a sphere whose radius is about 0.4 of its atom's shortest bond.", "A label such as F1 counts that element's sites, in the structure's order.", "The values with spin–orbit coupling rest on a further run, with no atom moved and the spins started along c. All the others leave it out."], "caution": "Some of these results are doubtful; see the notes after them.", "structure": {"cell": {"a": 7.211, "c": 9.209}, "sites": [["Cs", "2a", 0, 0, 0], ["Cs", "4d", 0, 0.5, 0.25], ["Te", "2b", 0, 0, 0.5], ["F", "8i", 0.1202, 0.1202, 0.3147], ["F", "8i", 0.1945, 0.1945, 0.5645]], "relaxed_in": "r²SCAN", "starting_structure": "a calculated one from the Alexandria database"}, "values": {"magnetic_order": "antiferromagnetic", "kind_of_order_is_decided_in_this_method": true, "net_moment_μB_per_formula_unit": 0.0, "site_moments_μB": {"Te": [0.17, -0.17], "F1": [0.08, -0.08], "F2": [0.09, -0.09]}, "with_spin_orbit": {"sizes_of_spin_moments_μB": {"Te": 0.17}}, "without_it_on_the_same_k_points": {"sizes_of_spin_moments_μB": {"Te": 0.17}}, "list_of_orders": [{"order": "the ground state's order (spins opposed in all of the Te–Te pairs at 6.87 Å and none at 7.21 Å)", "energy_meV_per_magnetic_atom": -2.5}, {"order": "spins opposed in half of the Te–Te pairs at 6.87 Å and half at 7.21 Å", "energy_meV_per_magnetic_atom": -1.4}, {"order": "spins opposed in half of the Te–Te pairs at 6.87 Å and all at 7.21 Å", "energy_meV_per_magnetic_atom": -1.4}, {"order": "parallel spins", "energy_meV_per_magnetic_atom": 0}]}, "ground_state": {"method": "r²SCAN", "program": "dft", "energy_above_hull_meV_per_atom": 39}, "notes_on_the_results": {"notes": ["By their coarse meshes of k-points, the list's energies can be several meV off.", "Another structure of this formula, one built by analogy with a form of Cs₃BiF₈, in space group P6_3mc, lies 37 meV per atom below the crystal.", "Spins are parallel out to 4.56 Å, and opposed in all of the F2–F2 pairs at 4.74 Å and in all at 5.03 Å. With its spins parallel, the net moment is 1.00 μB per formula unit, which counts the spin outside the spheres too.", "This is the lowest state found from five collinear starts. The list's distances and energies, per magnetic atom, are from rougher runs with fewer k-points, on the structure relaxed from parallel spins. With the full k-points, and relaxed only where that promised a gain, this state lies 2.5 meV per magnetic atom below parallel spins. Relaxing this order promised next to no gain, so its structure is the one to which the parallel start relaxed. The list leaves out the state without moments, which lies at +17.4. In the list, the state at 0 is a metal. The atoms that count as magnetic here are all of the Te and half of the F.", "Where a spin is spread over several atoms, as here, the gap in r²SCAN was typically about half of HSE06's in our tests.", "By the formula's charges, its Te has a partly filled s shell, so in the real crystal those ions may split into two valences, and have no moments. In our tests the lowest forms of BaBiO₃, SrBiO₃ and BiO₂ had two Bi sites and no moments."]}}